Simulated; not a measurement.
{"formula": "Mg2IrAg", "space_group": "P4/mmm", "property": "Bader charges", "method": {"name": "r²SCAN, with Bader's analysis of the density", "program": "our DFT code", "known_error": "In our tests on over 100 crystals, our DFT code's and VASP's mean charges of an element differed by 0.01 e in the median, and by about 0.3 e at most, in perchlorates, where our DFT code's match a calculation with all the electrons."}, "notes": ["A Bader charge is not an oxidation state: in a salt it's usually smaller, and in an alloy it also counts how the atoms share the space.", "Our own script averages the atoms' charges, and gives any maximum of the density on a bond between two like atoms of a non-metal or metalloid to those atoms.", "Electrons between the atoms, as in an electride, count as an atom's unless the density has a maximum there.", "The values leave out spin–orbit coupling."], "values": {"mean_charges_e": {"Mg": 1.6, "Ir": -2.17, "Ag": -1.03}, "mean_basin_volumes_Å3": {"Mg": 5.3, "Ir": 29.8, "Ag": 23.4}}, "structure": {"cell": {"a": 4.484, "c": 3.176}, "sites": [["Mg", "2e", 0, 0.5, 0.5], ["Ir", "1a", 0, 0, 0], ["Ag", "1c", 0.5, 0.5, 0]], "relaxed_in": "r²SCAN", "starting_structure": "a calculated one from the Open Quantum Materials Database"}, "ground_state": {"method": "r²SCAN", "program": "our DFT code", "energy_above_hull_meV_per_atom": 13, "magnetic_order": "none"}, "notes_on_the_results": {"notes": ["The remaining notes are on the crystal's structure and ground state.", "The crystal lies 13 meV per atom above another structure of this formula, one from OQMD in space group P4/mmm too but with its atoms arranged differently."]}, "run_times": {"this_property": ["Our DFT code, r²SCAN single point with Bader charges (4 atoms, 3,328 k-points): 17 s on 4 vCPUs (Intel Xeon)."]}}